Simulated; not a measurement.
{"property": "adsorption energy", "adsorbate": "GeBr4", "adsorbate_name": "germanium tetrabromide", "adsorbate_formula": "Br4Ge", "surface": "α-cristobalite SiO₂(101) with 4.9 single silanols per nm²", "series": ["Adsorption of compounds of Ge on α-cristobalite SiO₂(101) with 4.9 single silanols per nm², changing the ligands", "Adsorption of the compounds MBr4 on α-cristobalite SiO₂(101) with 4.9 single silanols per nm², changing the central atom M", "Adsorption of GeBr4 on the metals, nitrides and oxides that meet in selective deposition, changing the surface"], "definition": "The energy of the slab with one adsorbate, less those of the relaxed clean slab and the free adsorbate, so that a negative one means binding. It has no zero-point, thermal or spin–orbit term.", "method": "Plane-wave PAW DFT, with a dipole correction and Gaussian smearing of 0.01 eV, extrapolated to none. r²SCAN+rVV10 relaxed the slabs at a cutoff of 570 eV with the Γ point. rev-vdW-DF2, RPBE-D3, HSE06-D3 and ωB97M-V are self-consistent single points on those structures, at 510 eV (570 for ωB97M-V). D3 is the dftd3 library's, with zero damping for RPBE and Becke–Johnson damping for HSE06. The free adsorbate is in a box, at Γ. The DFT code's cutoffs are the middle of a smooth edge, and its single points have its search for lower electronic states. The slab's runs have no spin, and that with the adsorbate was tested for a magnetic state.", "slab": "The slab was cut from the bulk crystal, with two sheets of tetrahedra. Its lowest layers are held at the bulk's places, and their cut bonds are capped with H. Its top was annealed with the learned potential PET-MAD-S 1.6, and r²SCAN+rVV10 then chose among several forms. Its cell has 64 O, 32 Si and 16 H, and one adsorbate on one side, which is 0.61 per nm².", "search": "The learned potential PET-MAD with D3 and another learned potential proposed poses from 208 starts and 48 further moves. DFT took a few steps in 10 trials, and went on to relax 4. The search was for the whole molecule, and didn't look for its reactions, whose products may lie much lower. Starts were put in contact, so a barrier may lie between the gas and a structure here.", "known_errors": "Against 14 measured energies of small molecules on hydroxylated silica, r²SCAN+rVV10 failed our check. It missed them by 0.51 eV on average (95% of their mean), mostly binding too strongly, and changes between like cases by 0.30 eV (326%). The other methods' errors in the energies were 83% in rev-vdW-DF2, 78% in RPBE-D3, 101% in HSE06-D3 and 93% in ωB97M-V. All but one of those cases set a powder against the best site of a small patch of glass, which has deep hollows and strained Si. They leave out additions across a Si–O bond, by a rule made after the first results. On quartz, the one crystal, r²SCAN+rVV10's error was 5%. None of those adsorbates had Br or Ge. In 76 adsorptions of molecules on silicon and, less often, its oxide and nitride, mostly weak ones, the mean differences from our values corrected to CCSD(T) were 8% (0.05 eV) for r²SCAN+rVV10, 10% for rev-vdW-DF2, 12% for ωB97M-V, 15% for RPBE-D3 and 17% for HSE06-D3. In 70 random cases, two searches that were at least as thorough as this one differed by over 0.05 eV in five (by up to 1.2 eV, or about 50%), and in a sixth only one of them found a minimum with the molecule whole. So a lower structure is missed in a few per cent or more. In 25 cases, 1.3 to 2 times the area moved the energy by 0.02 eV on average (1%), and 0.19 at most. In 27 cases on nine crystalline faces, a slab half as thick again moved it by 0.01 eV on average (1%) and 0.08 at most, but on rutile TiO₂(110) the thickness moved it by up to 0.3 eV (12%).", "adsorption_energy_eV": {"r²SCAN+rVV10": -0.52, "rev-vdW-DF2": -0.44, "RPBE-D3": -0.48, "HSE06-D3": -0.68, "ωB97M-V": -0.55}, "agreement": "The 5 functionals agree on the sign. They span 0.24 eV, or 46% of r²SCAN+rVV10's value.", "log10_of_the_desorption_rate_per_s": {"about": "Only an estimate, which takes the binding energy for the barrier. Its prefactor of 1e16 per second is assumed, and could be off by two or three powers of ten. Each 0.1 eV of error in the energy is about another, and r²SCAN+rVV10 mostly binds too strongly, so the true rate is probably higher, and may lie outside the range. A reaction may come first.", "150 °C": {"r²SCAN+rVV10": 10, "range_over_the_functionals": [8, 11]}, "300 °C": {"r²SCAN+rVV10": 11, "range_over_the_functionals": [10, 12]}}, "in_r²SCAN+rVV10": {"geometry": {"about": "A bond here is a distance within 0.4 Å of the sum of two covalent radii, or 0.3 Å with H.", "binding": "No atom of it is within bonding distance of the surface. It accepts 1 hydrogen bond.", "hydrogen_bonds_ang": [{"surface O–H···Br": 2.48}], "height_of_its_lowest_Br_over_the_outermost_O_ang": 1.21, "its_most_changed_bonds_free_and_adsorbed_ang": {"Br–Ge": [[2.278, 2.303], [2.278, 2.289], [2.278, 2.27], [2.278, 2.273]]}, "largest_move_in_the_slab_but_for_H_ang": {"O": 0.39}, "shortest_distance_to_its_periodic_images_ang": 9.44}, "parts_of_the_energy_eV": {"straining_the_slab": 0.12, "straining_the_adsorbate": 0.02, "joining_the_two_in_those_shapes": -0.66}, "rVV10's_term_within_the_whole_eV": -0.34, "bader_charges_e": {"net_on_the_adsorbate's_atoms": 0.06, "at_its_closest_bonds_before_and_after": {"surface H (which had bonds to 1 O)": [0.62, 0.61], "adsorbate Br (which had bonds to 1 Ge)": [-0.39, -0.4]}}, "dipole_of_the_free_adsorbate_debye": 0.01, "shift_of_the_vacuum_level_on_adsorption_eV": -0.28, "vibrations": {"about": "Harmonic and unscaled. The slab is fixed. Modes against the surface are rough, and those under 100 cm⁻¹ aren't listed.", "free_per_cm": [328, 326, 326, 229, 110, 110, 110], "adsorbed_per_cm": [333, 326, 309, 226, 114, 113, 109], "change_of_zero_point_energy_on_adsorption_eV": 0.01}, "other_relaxed_structures": [{"binding": "No atom of it is within bonding distance of the surface, and it has no ordinary hydrogen bond.", "energy_from_the_same_zero_eV": -0.5}], "structure": {"about": "In Å, from the slab's nearest atom, with z along the outward normal.", "cell_ang": [[12.857, 0.0, 0.0], [-2.052, 12.692, 0.0], [0.0, 0.0, 29.0]], "adsorbate": ["Ge -0.26 -2.93 2.01", "Br 1.18 -1.13 1.87", "Br -2.17 -2.41 0.89", "Br -0.72 -3.35 4.19", "Br 0.86 -4.72 1.13"], "nearest_atoms_of_the_slab": ["H 0.00 0.00 0.00", "H 2.91 -3.12 0.04", "H 3.42 -0.32 -0.25", "O -0.80 -4.09 -1.72", "O 3.19 0.62 -0.30", "O -0.38 0.47 -0.75", "O -2.39 -5.80 -0.36", "O 3.32 -2.70 -0.72", "O -3.38 -4.19 -2.14", "Si -2.08 -5.07 -1.79", "O -4.47 -0.83 -1.70", "O -5.81 -2.54 -0.27", "O 1.69 -3.88 -2.53", "O -1.99 -0.70 -2.56", "H -2.14 -6.73 -0.29"]}}, "orbital_levels_from_the_vacuum_eV": {"about": "A thin slab's edges differ from a thick crystal's, and may be those of either face. An empty level within 1.2 eV of the vacuum is left out.", "r²SCAN+rVV10": {"clean_slab_over_the_whole_zone": {"highest_filled": -8.31, "lowest_empty": -1.59}, "free_adsorbate": {"highest_filled": -7.79, "lowest_empty": -3.77}, "with_the_adsorbate_on_the_mesh": {"highest_filled": -7.92, "lowest_empty": -4.03, "shares_of_those_on_the_adsorbate": [0.43, 0.97]}}, "HSE06": {"clean_slab_over_the_whole_zone": {"highest_filled": -9.17, "lowest_empty": -1.4}, "free_adsorbate": {"highest_filled": -8.37, "lowest_empty": -3.47}, "with_the_adsorbate_on_the_mesh": {"highest_filled": -8.5, "lowest_empty": -3.68, "shares_of_those_on_the_adsorbate": [0.96, 0.96]}}}, "runs_below": "They are those on the slab with its adsorbate, and any that ran out of memory. The references' had like inputs, and are left out with their warnings. The first steps were stopped after six on purpose, which the DFT code can call a failure.", "run_times": ["relaxations with a learned potential, and not DFT (117 atoms): 23 s on one shared H100.", "search for poses with the learned potential PET-MAD-S 1.6.0 and D3 (117 atoms): 775 s on 16 vCPUs (Intel Xeon).", "r²SCAN+rVV10 first steps from several poses in the DFT code, 3 runs (117 atoms): 199 to 414 s each on 8 vCPUs (AMD EPYC).", "r²SCAN+rVV10 relaxation, 4 runs (117 atoms): 37 to 189 s each on 8 vCPUs (AMD EPYC, Intel Xeon).", "r²SCAN+rVV10 forces at displaced structures, for vibrations, in the DFT code (117 atoms): 1,014 s on 8 vCPUs (AMD EPYC).", "r²SCAN+rVV10 single point, 2 runs (117 atoms): 162 to 235 s each on 8 vCPUs (AMD EPYC).", "run in the DFT code that needed more memory: 167 s on 8 vCPUs (AMD EPYC).", "r²SCAN+rVV10 single point (117 atoms): 92 s on 16 vCPUs (AMD EPYC).", "rev-vdW-DF2 and RPBE single points (117 atoms): 53 s on 8 vCPUs (AMD EPYC).", "HSE06 single point (117 atoms): 13 s on one H200.", "ωB97M-V single point (117 atoms): 23 s on one H200."]}